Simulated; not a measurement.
{"formula": "C16H8O3", "space_group": "P-1", "property": "refractive index and optical absorption", "method": {"name": "r²SCAN+rVV10 by independent particles, moved to HSE06's gap, without excitons, local fields, phonons or spin–orbit coupling", "program": "dft", "known_error": "In our tests on three crystals of molecules or rare-gas atoms the refractive index was 6 to 9% too high, partly because their relaxed cells are denser than the measured ones."}, "notes": ["Local fields, which are strong in a molecule or a molecular ion, would lower the index most along its bonds, and can halve the birefringence, though they hardly changed a carbonate's.", "The onsets rest on HSE06's gap, which is too narrow in such crystals, and leave out excitons, which lower a real edge and so take back much of that error, or reverse it. In our two tests, that gap lay 0.3 and 0.4 eV above the measured edge of absorption.", "Coordinates of k are in the reciprocal axes of the conventional cell.", "The remaining notes are on the crystal's structure and ground state.", "In a crystal of molecules, the gap in r²SCAN+rVV10 was typically 35 to 45% narrower than by G₀W₀ in our tests."], "values": {"refractive_index_at_long_wavelengths": 1.96, "electronic_permittivity": 4.01, "refractive_index_at_589_nm": 2.15, "refractive_index_at_589_nm_by_polarisation": {"at 25° from b": 1.54, "at 8° from c": 2.0, "at 31° from a": 2.9}, "birefringence_at_long_wavelengths": 0.953, "birefringence_at_589_nm": 1.359, "abbe_number": 4.2, "onset_of_direct_absorption_at_1_per_μm_eV": 2.76, "onset_above_band_gap_eV": 0.01, "onset_of_direct_absorption_at_10_per_μm_eV": 2.81, "direct_absorption_at_589_nm_per_μm": 0, "efficiency_of_an_ideal_solar_cell_0.5_μm_thick_by_direct_absorption_percent": 7.0}, "structure": {"cell": {"a": 6.926, "b": 7.253, "c": 11.313, "alpha": 87.85, "beta": 78.6, "gamma": 82.28}, "sites": [["C", "2i", 0.0176, 0.1385, 0.2141], ["C", "2i", 0.091, 0.5937, 0.2128], ["C", "2i", 0.1017, 0.3062, 0.7614], ["C", "2i", 0.1622, 0.7344, 0.6099], ["C", "2i", 0.1762, 0.779, 0.8089], ["C", "2i", 0.183, 0.2602, 0.6404], ["C", "2i", 0.2155, 0.2564, 0.8503], ["C", "2i", 0.254, 0.5035, 0.2037], ["C", "2i", 0.2539, 0.7708, 0.9131], ["C", "2i", 0.2863, 0.701, 0.702], ["C", "2i", 0.3755, 0.1718, 0.6095], ["C", "2i", 0.4065, 0.1636, 0.8179], ["C", "2i", 0.4441, 0.4039, 0.2008], ["C", "2i", 0.4447, 0.6791, 0.9065], ["C", "2i", 0.4757, 0.6087, 0.6934], ["C", "2i", 0.4883, 0.123, 0.6978], ["H", "2i", 0.0932, 0.2968, 0.5727], ["H", "2i", 0.1534, 0.2908, 0.9438], ["H", "2i", 0.1721, 0.8358, 0.9959], ["H", "2i", 0.3606, 0.9455, 0.3262], ["H", "2i", 0.4379, 0.1425, 0.5156], ["H", "2i", 0.4402, 0.4561, 0.389], ["H", "2i", 0.4944, 0.1211, 0.8858], ["H", "2i", 0.4882, 0.3312, 0.0145], ["O", "2i", 0.0182, 0.1661, 0.3361], ["O", "2i", 0.1608, 0.0604, 0.1492], ["O", "2i", 0.1941, 0.6906, 0.5062]], "relaxed_in": "r²SCAN+rVV10", "starting_structure": "a measured one from the Crystallography Open Database"}, "ground_state": {"method": "r²SCAN+rVV10", "program": "dft", "energy_above_hull_meV_per_atom": 292, "magnetic_order": "none"}, "notes_on_the_results": {"notes": ["Every transition is moved up by 0.64 eV, which makes the least direct gap 2.76 eV, as in HSE06. That is also its band gap, to within 0.02 eV.", "The transition across r²SCAN+rVV10's least direct gap, at a point near k = (0, 0.5, 0.33), is allowed: its Kane energy 2|p|²/m is 1.68 eV, as a mean over polarisations. That is summed over the 2 transitions within about 0.03 eV of the lowest. Another strong transition lies only 0.05 eV higher, and isn't counted.", "Some polarisation reaches 1 per μm at 2.76 eV, but from 3.40 to 3.58 eV none does, and only at 3.70 eV do they all. The first polarisation lies at 27° from a and the last at 27° from b, 84° apart. In between, the strongest absorption falls back to 0.00 per μm, at 3.50 eV.", "Up to 10 eV, the mean ε₂, smoothed by 0.1 eV, has 7 peaks, of which the lowest in energy and the most prominent are 7.4 at 3.0 eV, 3.4 at 4.7 eV, 3.9 at 5.6 eV and 3.4 at 7.7 eV.", "The mean indices, the absorption, its onsets and the efficiency are from n and k averaged over the three principal polarisations, whose permittivities are the eigenvalues of the complex tensor. The electronic permittivity is the mean of those eigenvalues in the static limit, and so needn't be the mean index squared.", "Sunlight (AM1.5G) offers 3.5 mA/cm² above the band gap of 2.75 eV, of which a film 500 nm thick on a mirror, with no reflection at its front, absorbs 3.1. With only the radiative loss of a perfect absorber with that gap, a film's efficiency would be 7.0%.", "At photon energies where a polarisation has a negative ε₁ and an ε₂ under 0.05, it reflects light and hardly absorbs it, so its k counts as zero in the absorption, the onsets and the efficiency.", "The remaining notes are on the crystal's structure and ground state.", "Its volume ends 7% smaller than in the measured structure from which it began. The calculation leaves out thermal and zero-point expansion."]}, "run_times": {"this_property": ["HSE06 single point with band energies (54 atoms, 24 k-points, bands at 8 k-points): 39 s on 32 vCPUs (AMD EPYC).", "r²SCAN+rVV10 single point with independent-particle optics (54 atoms, 32 k-points, 8-point k-mesh for the optics, 223 bands, k·p interpolation between the k-points): 25 s on 16 vCPUs (AMD EPYC).", "r²SCAN+rVV10 single point with independent-particle optics (54 atoms, 32 k-points, 1 k-point for the optics, 71 empty bands): 24 s on 16 vCPUs (AMD EPYC).", "Together these used 34 vCPU-minutes."]}}